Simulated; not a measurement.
{"formula": "CaNi6As4", "space_group": "P-6m2", "property": "Bader charges", "method": {"name": "r²SCAN, with Bader's analysis of the density", "program": "our DFT code", "known_error": "In our tests on over 100 crystals, our DFT code's and VASP's mean charges of an element differed by 0.01 e in the median, and by about 0.3 e at most, in perchlorates, where our DFT code's match a calculation with all the electrons."}, "notes": ["Sites are numbered by element in the order of the structure's list, and are given only where an element's atoms differ by 0.05 e or more.", "A Bader charge is not an oxidation state: in a salt it's usually smaller, and in an alloy it also counts how the atoms share the space.", "Our own script averages the atoms' charges, and gives any maximum of the density on a bond between two like atoms of a non-metal or metalloid to those atoms.", "Electrons between the atoms, as in an electride, count as an atom's unless the density has a maximum there."], "values": {"mean_charges_e": {"Ca": 1.34, "Ni": 0.09, "As": -0.47}, "charges_of_unlike_sites_e": {"Ni1": 0.17, "Ni2": 0.01, "As1": -0.42, "As2": -0.49}, "mean_basin_volumes_Å3": {"Ca": 12.0, "Ni": 11.7, "As": 17.1}}, "structure": {"cell": {"a": 6.839, "c": 3.713}, "sites": [["Ca", "1a", 0, 0, 0], ["Ni", "3j", 0.5395, 0.4605, 0], ["Ni", "3k", 0.205, 0.795, 0.5], ["As", "1c", "1/3", "2/3", 0], ["As", "3k", 0.8137, 0.1863, 0.5]], "relaxed_in": "r²SCAN", "starting_structure": "a calculated one from the Alexandria database"}, "ground_state": {"method": "r²SCAN", "program": "our DFT code", "energy_above_hull_meV_per_atom": 61, "magnetic_order": "none"}, "run_times": {"this_property": ["Our DFT code, r²SCAN single point with Bader charges (11 atoms, 832 k-points): 66 s on 4 vCPUs (AMD EPYC)."]}}